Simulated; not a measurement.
{"material": "amorphous As₄₈Sb₁₄Se₃₈", "nominal_atomic_percent": {"As": 48.0, "Sb": 14.0, "Se": 38.0}, "how_its_cells_were_made": "A learned potential (a NEP) cooled 6 melts of about 100 atoms (starting temperature 1200 K) at 0.7 K/ps, under 0.3 GPa, and another, PET-MAD, annealed them. VASP, in r²SCAN+rVV10 without spin, then relaxed each glass's atoms and volume at 0 K. The melts were cooled under a load, which was chosen to bring six trial glasses near their measured densities. So fast a quench leaves more disorder than a real glass has, and the composition may really crystallise or unmix.", "cell": "Number 4 of 6. One cell's values scatter about the glass's.", "atoms_in_the_cell": {"As": 48, "Sb": 14, "Se": 38}, "structure": {"method": "A learned potential's quench, last relaxed in r²SCAN+rVV10 by our DFT code.", "cubic_cell_side_angstrom": 14.198, "positions_angstrom": {"As": [[8.96, 2.4, 8.56], [7.54, 2.88, 10.57], [12.33, 7.29, 1.79], [3.76, 4.94, 3.2], [3.69, 8.35, 10.59], [13.01, 9.1, 4.69], [4.09, 2.64, 6.28], [8.49, 7.08, 1.93], [9.29, 4.17, 3.51], [10.1, 0.8, 10.11], [1.17, 6.57, 3.97], [8.48, 13.43, 0.53], [1.41, 7.93, 1.95], [8.91, 4.75, 1.12], [4.64, 4.83, 7.49], [10.67, 1.67, 0.38], [11.17, 1.3, 2.84], [8.24, 1.66, 1.01], [11.7, 3.75, 3.03], [13.57, 9.41, 2.28], [12.87, 6.66, 4.15], [9.42, 4.12, 11.69], [3.02, 4.92, 0.79], [1.42, 4.31, 11.99], [6.03, 4.18, 2.4], [0.66, 3.44, 4.76], [11.98, 1.06, 5.65], [7.24, 8.59, 0.38], [0.2, 1.02, 5.12], [2.69, 9.57, 8.64], [11.56, 12.76, 5.62], [4.73, 0.3, 1.17], [8.79, 1.71, 3.44], [7.84, 7.23, 12.61], [11.25, 4.12, 0.58], [1.72, 11.49, 11.41], [1.93, 7.5, 7.55], [1.13, 8.54, 5.42], [6.41, 6.51, 3.17], [0.6, 9.78, 10.04], [3.99, 6.92, 6.2], [5.41, 5.11, 0.15], [2.99, 2.78, 4.06], [0.52, 6.03, 10.42], [10.98, 6.72, 6.29], [1.42, 8.01, 11.57], [0.64, 10.94, 13.6], [5.19, 7.42, 1.17]], "Sb": [[2.78, 1.97, 9.62], [7.13, 12.21, 3.89], [7.43, 0.62, 7.13], [13.04, 4.46, 8.32], [7.98, 11.38, 11.73], [1.44, 12.8, 2.72], [5.03, 12.57, 9.28], [4.71, 1.98, 13.19], [7.56, 8.74, 5.18], [11.07, 7.64, 10.63], [13.38, 13.09, 8.65], [7.13, 6.78, 8.67], [2.69, 12.03, 6.32], [11.32, 11.08, 13.71]], "Se": [[9.82, 8.29, 3.41], [8.57, 11.03, 5.75], [7.57, 11.85, 9.25], [12.72, 5.98, 11.76], [2.8, 9.86, 4.49], [5.63, 0.89, 8.92], [3.85, 10.35, 11.92], [12.62, 1.37, 7.98], [13.29, 12.81, 13.67], [11.02, 4.37, 6.49], [0.18, 0.91, 2.7], [11.25, 2.66, 11.16], [10.53, 11.49, 11.28], [6.21, 12.61, 0.66], [6.07, 9.94, 3.28], [9.15, 8.08, 7.66], [3.64, 4.4, 11.21], [2.6, 2.58, 0.4], [3.32, 13.54, 4.3], [1.97, 13.85, 8.4], [7.37, 8.93, 10.97], [9.64, 5.6, 9.8], [5.24, 12.01, 6.77], [8.18, 0.85, 11.69], [0.1, 6.24, 0.81], [12.75, 7.12, 7.91], [13.11, 9.29, 13.08], [0.46, 2.44, 10.74], [13.8, 12.06, 6.27], [2.86, 13.1, 0.56], [10.8, 12.51, 7.82], [9.39, 12.52, 2.57], [1.12, 4.24, 6.98], [6.95, 4.92, 6.84], [5.47, 8.49, 7.27], [3.51, 0.36, 11.59], [10.14, 7.65, 13.14], [6.17, 2.05, 5.25]]}}, "density": {"method": "The volume that VASP's r²SCAN+rVV10 gave after the learned potential's quench.", "known_error": "It was about 4% under the measured density in 32 chalcogenide glasses and films.", "g_per_cm3": 4.82}, "thermal_conductivity": {"method": "Calculated by the harmonic theory of Allen and Feldman, in r²SCAN+rVV10 without spin, by our plane-wave PAW DFT code. That relaxed the cell's atoms again at its volume, to 0.003 eV/Å, and found its force constants by perturbation theory, at 300 eV and Γ. They were interpolated to 4×4×4 wavevectors, with the long-ranged forces of the Born charges. A mode's diffusivity sums its couplings to the others by the heat flux, and we gave that sum's delta function a Gaussian's standard deviation of 0.41 meV, which is four spacings of the lower half of the modes. The modes have Bose–Einstein statistics, and the structure is frozen at every temperature. Anharmonicity, the long free paths of sound waves, any electrons' heat and a film's interfaces are left out.", "known_error": "It usually reads low, and it failed its check on changes. For about 35 chalcogenide glasses and films at room temperature, it gave a median of about 0.75 of the measured value, and 0.6 to 1.15 for eight in ten. Most bulk selenides read about 0.7, as did Ge₂Sb₂Te₅, the best-measured film, while one laboratory's films and two Te-rich glasses mostly read high. It followed the changes among bulk Ge–Ga–Se glasses, but among like tellurides it did worse than assuming none. Other temperatures are unchecked, and many such glasses soften or crystallise below 600 K.", "at_300_k_w_per_m_k": 0.142, "along_x_y_and_z_at_300_k_w_per_m_k": [0.159, 0.128, 0.14], "by_temperature_w_per_m_k": {"100 K": 0.129, "150 K": 0.137, "200 K": 0.14, "250 K": 0.141, "300 K": 0.142, "400 K": 0.143, "500 K": 0.144, "600 K": 0.144}}, "dielectric_response": {"method": "Perturbation theory in r²SCAN+rVV10 by our DFT code, on one shifted k-point, with the ions' part from the harmonic modes at Γ. One soft mode can dominate that part in a cell.", "known_error": "These weren't checked against measurements, and defect levels in a quenched cell's gap can inflate them. In 99 chalcogenide cells the electronic constant was a median 6% above that of a method in VASP, and the static one 9%. In this cell, the program warned that the k-points may be too few for this response.", "electronic_dielectric_constant": 11.4, "static_dielectric_constant": 19.9, "mean_born_charges_e": {"As": 0.47, "Sb": 3.16, "Se": -1.75}}, "run_times": ["r²SCAN+rVV10 relaxation, perturbation theory with a field and Allen–Feldman sums in our DFT code (100 atoms): 934 s on 16 vCPUs (AMD EPYC)."]}